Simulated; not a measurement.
{"formula": "SrV6O11", "space_group": "Cc", "property": "electric field gradients and quadrupole couplings", "method": {"name": "r²SCAN+U (U = 1 eV on V)", "program": "dft", "known_error": "In our tests on 74 crystals, none a known magnet or with a U, 83 quadrupole couplings lay typically 10% from the measured ones, but small ones can be far off, and in four salts with nearly degenerate d orbitals Fe's Mössbauer splittings were mostly 1.6 to 3 times too large."}, "notes": ["The gradients are for atoms at rest. Vzz is the tensor's principal value of largest size. A coupling is the size of eQVzz/h, for the isotope's tabulated quadrupole moment Q (Stone, IAEA, INDC(NDS)-0833, 2021). A site's number counts its element's sites in the structure's order.", "The gradients are those of the magnetic state, whose order, uneven filling of the orbitals or slight distortion can give a site a gradient or an asymmetry that the structure's symmetry forbids. Where it makes a site's atoms differ, the largest is given. An NQR line leaves out the hyperfine field of that order, which would split it.", "The remaining notes are on the crystal's structure and ground state.", "In our tests on oxides, the gap in r²SCAN with a U missed measured ones by 0.5 eV on average, and was about as often too wide as too narrow.", "r²SCAN+U can choose the wrong magnetic order, or give one to a crystal that really has none.", "With a U, an order of the d orbitals can distort a crystal far more than it really does."], "caution": "Some of these results are doubtful; see the notes after them.", "structure": {"cell": {"a": 5.865, "b": 9.997, "c": 13.029, "beta": 90.26}, "sites": [["Sr", "4a", 0, 0.1691, 0], ["V", "4a", 0.0009, 0.4993, 0.6049], ["V", "4a", 0.0057, 0.0025, 0.7487], ["V", "4a", 0.0057, 0.1631, 0.4974], ["V", "4a", 0.0069, 0.499, 0.893], ["V", "4a", 0.2531, 0.2481, 0.7483], ["V", "4a", 0.2553, 0.2507, 0.2496], ["O", "4a", 0.0029, 0.1624, 0.3396], ["O", "4a", 0.0041, 0.1622, 0.6572], ["O", "4a", 0.006, 0.3272, 0.1674], ["O", "4a", 0.01, 0.3251, 0.8309], ["O", "4a", 0.0104, 0.3491, 0.4991], ["O", "4a", 0.2326, 0.4223, 0.9997], ["O", "4a", 0.2444, 0.0841, 0.8317], ["O", "4a", 0.2449, 0.085, 0.1671], ["O", "4a", 0.2698, 0.0825, 0.4989], ["O", "4a", 0.2746, 0.4138, 0.3309], ["O", "4a", 0.2761, 0.4141, 0.6697]], "relaxed_in": "r²SCAN+U (U = 1 eV on V)", "starting_structure": "a measured one from the Crystallography Open Database"}, "values": {"sites": {"Sr": {"Vzz_1e21_V_per_m2": -6.0, "asymmetry": 0.14, "isotope": "87Sr", "quadrupole_coupling_size_MHz": 44.3, "highest_NQR_line_MHz": 7.37}, "V1": {"Vzz_1e21_V_per_m2": -6.23, "asymmetry": 0.76, "Vzz_axis": "towards a neighbouring O", "isotope": "51V", "quadrupole_coupling_size_MHz": 7.84, "highest_NQR_line_MHz": 1.58}, "V2": {"Vzz_1e21_V_per_m2": 7.14, "asymmetry": 0.62, "Vzz_axis": "at 44° to its shortest bond (to O)", "isotope": "51V", "quadrupole_coupling_size_MHz": 8.98, "highest_NQR_line_MHz": 1.85}, "V3": {"Vzz_1e21_V_per_m2": -6.23, "asymmetry": 0.49, "Vzz_axis": "at 79° to its shortest bond (to O)", "isotope": "51V", "quadrupole_coupling_size_MHz": 7.83, "highest_NQR_line_MHz": 1.63}, "V4": {"Vzz_1e21_V_per_m2": -6.55, "asymmetry": 0.96, "Vzz_axis": "at 66° to its shortest bond (to O)", "isotope": "51V", "quadrupole_coupling_size_MHz": 8.23, "highest_NQR_line_MHz": 1.59}, "V5": {"Vzz_1e21_V_per_m2": 4.16, "asymmetry": 0.9, "Vzz_axis": "at 79° to its shortest bond (to O)", "isotope": "51V", "quadrupole_coupling_size_MHz": 5.23, "highest_NQR_line_MHz": 1.02}, "V6": {"Vzz_1e21_V_per_m2": -5.23, "asymmetry": 0.3, "Vzz_axis": "towards a neighbouring O", "isotope": "51V", "quadrupole_coupling_size_MHz": 6.58, "highest_NQR_line_MHz": 1.4}, "O1": {"Vzz_1e21_V_per_m2": 3.02, "asymmetry": 0.48, "isotope": "17O", "quadrupole_coupling_size_MHz": 1.87, "highest_NQR_line_MHz": 0.538}, "O2": {"Vzz_1e21_V_per_m2": 2.77, "asymmetry": 0.51, "isotope": "17O", "quadrupole_coupling_size_MHz": 1.71, "highest_NQR_line_MHz": 0.491}, "O3": {"Vzz_1e21_V_per_m2": 1.62, "asymmetry": 0.86, "isotope": "17O", "quadrupole_coupling_size_MHz": 1.0, "highest_NQR_line_MHz": 0.271}, "O4": {"Vzz_1e21_V_per_m2": 1.65, "asymmetry": 1.0, "isotope": "17O", "quadrupole_coupling_size_MHz": 1.02, "highest_NQR_line_MHz": 0.271}, "O5": {"Vzz_1e21_V_per_m2": 4.68, "asymmetry": 0.65, "isotope": "17O", "quadrupole_coupling_size_MHz": 2.9, "highest_NQR_line_MHz": 0.812}, "O6": {"Vzz_1e21_V_per_m2": 4.02, "asymmetry": 0.5, "isotope": "17O", "quadrupole_coupling_size_MHz": 2.49, "highest_NQR_line_MHz": 0.714}, "O7": {"Vzz_1e21_V_per_m2": -2.42, "asymmetry": 0.55, "isotope": "17O", "quadrupole_coupling_size_MHz": 1.5, "highest_NQR_line_MHz": 0.427}, "O8": {"Vzz_1e21_V_per_m2": 1.88, "asymmetry": 0.45, "isotope": "17O", "quadrupole_coupling_size_MHz": 1.16, "highest_NQR_line_MHz": 0.336}, "O9": {"Vzz_1e21_V_per_m2": 2.86, "asymmetry": 0.53, "isotope": "17O", "quadrupole_coupling_size_MHz": 1.77, "highest_NQR_line_MHz": 0.507}, "O10": {"Vzz_1e21_V_per_m2": 1.66, "asymmetry": 0.83, "isotope": "17O", "quadrupole_coupling_size_MHz": 1.03, "highest_NQR_line_MHz": 0.279}, "O11": {"Vzz_1e21_V_per_m2": -2.45, "asymmetry": 0.69, "isotope": "17O", "quadrupole_coupling_size_MHz": 1.52, "highest_NQR_line_MHz": 0.422}}}, "ground_state": {"method": "r²SCAN+U", "program": "dft", "energy_above_hull_meV_per_atom": 5, "magnetic_order": "ferrimagnetic"}, "notes_on_the_results": {"notes": ["By Löwdin's projections, V1's d orbitals hold 3.25 electrons, and dxy + dx²−y² − (dxz + dyz)/2 − dz² is −0.55, with z along the axis of Vzz; V2's d orbitals hold 3.22 electrons, and dxy + dx²−y² − (dxz + dyz)/2 − dz² is +0.42, with z along the axis of Vzz; V4's d orbitals hold 3.25 electrons, and dxy + dx²−y² − (dxz + dyz)/2 − dz² is −0.48, with z along the axis of Vzz. These counts move charge from anions to cations, so they compare only between sites with like neighbours, and to about 0.03 electron. A positive imbalance makes Vzz more positive, but uneven p orbitals, which aren't counted, often outweigh it.", "Where the asymmetry is near 1, Vzz's sign and axis say little.", "The remaining notes are on the crystal's structure and ground state.", "The crystal's structure is within 0.1 Å of space group Ama2.", "The crystal's relaxation began in space group P6_3mc with 36 atoms in the primitive cell, and didn't keep that symmetry.", "The electrons with a U may settle in several states, and this is the lowest that a search found in this cell."]}, "run_times": {"this_property": ["r²SCAN+U single point with electric field gradients (36 atoms, 120 k-points, spin-polarised): 2.2 min on 16 vCPUs (AMD EPYC).", "r²SCAN+U single point (36 atoms, 120 k-points, spin-polarised): 1.8 min on 16 vCPUs (AMD EPYC).", "Together these used 64 vCPU-minutes."]}}